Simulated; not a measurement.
{"formula": "Mn3Ir", "space_group": "Pm-3m", "property": "relaxed structure and ground state", "method": {"name": "r²SCANh", "program": "dft", "in_general": "The crystal is relaxed with density functional theory in a plane-wave PAW code, using r²SCANh, a hybrid of r²SCAN with a tenth of exact exchange, with spin. DFT starts from a learned potential's guess (PET-MAD or PET-OMat) where that lies near the starting structure, and from the starting structure too where the guess goes far. A few collinear magnetic orders are tried wherever a moment survives, and the relaxation keeps the starting symmetry unless such an order lowers it. All this is at 0 K, for perfectly ordered crystals, without zero-point energy, spin–orbit coupling, a Hubbard U or long-range dispersion forces. Here r²SCAN relaxes each crystal first and searches its magnetic orders. r²SCANh then relaxes it again on a coarser k-mesh, and its energy is corrected to the usual mesh by the change that r²SCAN shows between the two. That leaves an error of about 2 meV per atom in an insulator, and up to 20 in a metal. Where both functionals give a crystal no moments and a gap of over 0.15 eV, and r²SCAN shows that the coarser mesh displaces its structure, that is corrected in the same way.", "caveats": ["In a magnetic alloy or element, r²SCANh has several states of the d orbitals, and one of lower symmetry may lie below this one. In our tests in HSE06 one did in four of eight such metals, by 0.04 to 0.21 eV per atom. Opposed spins can themselves lower the symmetry and reach such a state, so the difference between the two orders may be off by as much."]}, "notes": ["In a magnetic alloy or element, r²SCANh has several states of the d orbitals, and one of lower symmetry may lie below this one. In our tests in HSE06 one did in four of eight such metals, by 0.04 to 0.21 eV per atom. Opposed spins can themselves lower the symmetry and reach such a state, so the difference between the two orders may be off by as much.", "r²SCANh began from r²SCAN's result, and ran on a coarser k-mesh. Its energy is corrected to the usual mesh by the change that r²SCAN shows between the two, which in a metal leaves it uncertain by 5 to 20 meV per atom."], "structure": {"cell": {"a": 3.876}, "sites": [["Mn", "3c", 0, 0.5, 0.5], ["Ir", "1a", 0, 0, 0]], "relaxed_in": "r²SCANh", "starting_structure": "a calculated one from the Alexandria database", "before_relaxation": {"space_group": "Pm-3m", "cell": {"a": 3.694}, "sites": [["Mn", "3c", 0, 0.5, 0.5], ["Ir", "1a", 0, 0, 0]]}}, "values": {"volume_Å3_per_atom": 14.55, "density_g_per_cm3": 10.18, "formation_energy_eV_per_atom": -0.358, "band_gap_eV": 0.0, "magnetic_order": "ferrimagnetic", "net_spin_moment_μB_per_formula_unit": 4.05, "largest_atomic_spin_moment_μB": 4.12}, "notes_on_the_results": {"notes": ["Relaxed Mn₃Ir: space group Pm-3m, 4 atoms in the primitive cell, 14.55 Å³ per atom, 10.18 g/cm³", "Neighbours: Mn has 8 Mn at 2.74 Å and 4 Ir at 2.74 Å [cuboctahedron]. Ir has 12 Mn at 2.74 Å [cuboctahedron]. The shortest Ir–Ir distance is 3.88 Å.", "Formation energy: −0.358 eV per atom, from antiferromagnetic δ-Mn (space group Im-3m, not its usual form) and fcc Ir (space group Fm-3m).", "Magnetism: ferrimagnetic, with a net moment of 4.05 μB per formula unit (μ₀M = 0.811 T). Spins are opposed in 2/3 of the Mn–Mn pairs at 2.74 Å and in none at 3.88 Å. The moments within atomic spheres, whose radii are about 0.4 of each atom's shortest bond and so grow with it, are Mn 4.02 and −4.12; Ir 0.14 μB. r²SCAN searched the magnetic orders from six collinear starts, and its best with opposed spins was then relaxed in r²SCANh, as were parallel spins. In r²SCANh it lies 290 meV per Mn below them, give or take 27 on these k-meshes. In r²SCAN itself, the best order with opposed spins lies 399 meV per Mn below parallel spins.", "This order strains the crystal by up to 2.7%, which is averaged out in the structure above.", "r²SCAN had relaxed the crystal to 13.89 Å³ per atom.", "Band gap (r²SCANh): none, so it is a metal."]}, "run_times": {"this_calculation": ["r²SCAN single point, 14 runs (spin-polarised): from 4 s (4 atoms, 9×9×9 k-mesh, light settings) to 29 s (8 atoms, 432 k-points, light settings) on 4 vCPUs, summing to 2.5 min.", "r²SCAN relaxation, 3 runs (4 atoms, 686 k-points, spin-polarised): from 4 s (2 steps) to 10 s (6 steps) on 4 vCPUs (AMD EPYC), summing to 21 s.", "r²SCAN relaxation, 4 runs (spin-polarised): from 5 s (8 atoms, 294 k-points, 6 steps) to 18 s (4 atoms, 3,718 k-points, 4 steps) on 16 vCPUs, summing to 36 s.", "r²SCAN single point (4 atoms, 9×9×9 k-mesh, spin-polarised, light settings): 4 s on 4 vCPUs (AMD EPYC).", "r²SCANh single point, 4 runs (4 atoms, 500 k-points, spin-polarised): 50 to 98 s each on 16 vCPUs (AMD EPYC), summing to 4.9 min.", "r²SCANh relaxation, 2 runs (4 atoms, 500 k-points, spin-polarised): 2.9 min (5 steps) and 5.9 min (4 steps) on 16 vCPUs (AMD EPYC).", "Together these used 4.0 vCPU-hours."]}}